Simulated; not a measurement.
{"formula": "C13H14BrNO3S", "space_group": "P-1", "property": "refractive index and optical absorption", "method": {"name": "r²SCAN+rVV10 by independent particles, moved to HSE06's gap, without excitons, local fields, phonons or spin–orbit coupling", "program": "dft", "known_error": "In our tests on three crystals of molecules or rare-gas atoms the refractive index was 6 to 9% too high, partly because their relaxed cells are denser than the measured ones."}, "notes": ["Local fields, which are strong in a molecule or a molecular ion, would lower the index most along its bonds, and can halve the birefringence, though they hardly changed a carbonate's.", "The onsets rest on HSE06's gap, which is too narrow in such crystals, and leave out excitons, which lower a real edge and so take back much of that error, or reverse it. In our two tests, that gap lay 0.3 and 0.4 eV above the measured edge of absorption.", "Coordinates of k are in the reciprocal axes of the conventional cell.", "The remaining notes are on the crystal's structure and ground state.", "In a crystal of molecules, the gap in r²SCAN+rVV10 was typically 35 to 45% narrower than by G₀W₀ in our tests."], "values": {"refractive_index_at_long_wavelengths": 1.76, "electronic_permittivity": 3.1, "refractive_index_at_589_nm": 1.8, "refractive_index_at_589_nm_by_polarisation": {"nearly perpendicular to the ac plane": 1.63, "at 17° from a": 1.82, "at 9° from c": 1.94}, "birefringence_at_long_wavelengths": 0.284, "birefringence_at_589_nm": 0.318, "abbe_number": 27, "onset_of_direct_absorption_at_1_per_μm_eV": 5.0, "onset_above_band_gap_eV": 0.03, "onset_of_direct_absorption_at_10_per_μm_eV": 5.13, "direct_absorption_at_589_nm_per_μm": 0, "efficiency_of_an_ideal_solar_cell_0.5_μm_thick_by_direct_absorption_percent": 0.0}, "structure": {"cell": {"a": 5.662, "b": 7.377, "c": 15.791, "alpha": 94.04, "beta": 96.93, "gamma": 93.98}, "sites": [["C", "2i", 0.0517, 0.2158, 0.278], ["C", "2i", 0.0889, 0.8024, 0.8981], ["C", "2i", 0.1414, 0.2657, 0.1363], ["C", "2i", 0.179, 0.8525, 0.7548], ["C", "2i", 0.167, 0.8062, 0.9923], ["C", "2i", 0.2126, 0.2748, 0.2239], ["C", "2i", 0.2466, 0.8617, 0.8426], ["C", "2i", 0.2652, 0.7928, 0.3009], ["C", "2i", 0.3112, 0.3794, 0.6967], ["C", "2i", 0.3674, 0.7665, 0.2258], ["C", "2i", 0.3761, 0.7351, 0.3763], ["C", "2i", 0.4139, 0.3513, 0.6217], ["C", "2i", 0.4218, 0.3191, 0.7717], ["H", "2i", 0.0307, 0.8548, 0.0297], ["H", "2i", 0.1, 0.8584, 0.3004], ["H", "2i", 0.1551, 0.6457, 0.4611], ["H", "2i", 0.1621, 0.8729, 0.4526], ["H", "2i", 0.1501, 0.4504, 0.6962], ["H", "2i", 0.2672, 0.3127, 0.0942], ["H", "2i", 0.2024, 0.6693, 1.0109], ["H", "2i", 0.3025, 0.899, 0.712], ["H", "2i", 0.3318, 0.893, 1.0111], ["H", "2i", 0.2817, 0.8111, 0.1667], ["H", "2i", 0.3301, 0.3992, 0.5629], ["H", "2i", 0.392, 0.3257, 0.2504], ["H", "2i", 0.3902, 0.7782, 0.5083], ["H", "2i", 0.4258, 0.9161, 0.8684], ["O", "2i", 0.0083, 0.0685, 0.4195], ["O", "2i", 0.0597, 0.3977, 0.4259], ["O", "2i", 0.3966, 0.2182, 0.402], ["N", "2i", 0.2639, 0.7609, 0.4541], ["S", "2i", 0.1369, 0.2261, 0.3899], ["Br", "2i", 0.2838, 0.3593, 0.8746]], "relaxed_in": "r²SCAN+rVV10", "starting_structure": "a measured one from the Crystallography Open Database"}, "ground_state": {"method": "r²SCAN+rVV10", "program": "dft", "energy_above_hull_meV_per_atom": 202, "magnetic_order": "none"}, "notes_on_the_results": {"notes": ["Every transition is moved up by 0.82 eV, which makes the least direct gap 4.98 eV, as in HSE06. That is also its band gap, to within 0.02 eV.", "The transition across r²SCAN+rVV10's least direct gap, at the zone-boundary point k = (0.5, 0, −0.5), is forbidden or nearly so: its Kane energy 2|p|²/m is under 0.01 eV. The first transition at that point whose mean Kane energy is 1 eV or more lies 0.45 eV higher.", "Some polarisation reaches 1 per μm at 4.98 eV, and at 5.15 eV all of them do, a spread of 0.17 eV. The first polarisation lies at 33° from c and the last at 36° from b, 80° apart.", "Up to 12 eV, the mean ε₂, smoothed by 0.1 eV, has peaks of 6.2 at 5.8 eV, 0.62 at 7.5 eV, 2.3 at 9.4 eV and 2.9 at 11.3 eV.", "The remaining notes are on the crystal's structure and ground state.", "Its volume ends 6% smaller than in the measured structure from which it began. The calculation leaves out thermal and zero-point expansion."]}, "run_times": {"this_property": ["HSE06 single point with band energies (66 atoms, 12 k-points, bands at 8 k-points): 71 s on 32 vCPUs (Intel Xeon).", "r²SCAN+rVV10 single point with independent-particle optics (66 atoms, 30 k-points, 260 bands, k·p interpolation between the k-points): 78 s on 16 vCPUs (Intel Xeon).", "r²SCAN+rVV10 single point with independent-particle optics (66 atoms, 30 k-points, 1 k-point for the optics, 99 empty bands): 43 s on 16 vCPUs (AMD EPYC).", "Together these used 70 vCPU-minutes."]}}